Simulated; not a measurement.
{"title": "Electromigration: the electrons' wind on Si as it jumps into a vacancy of Ni3Si", "method": "Plane-wave PAW DFT, at 570 eV with a Fermi–Dirac smearing of 0.1 eV and no spin–orbit coupling, in a cell of 128 sites at the cold lattice. r²SCAN relaxed this named jump's ends, from shaken starts, and its path, by a nudged elastic band of five images that also tried three routes to the side, and searched its start and top for lower electronic states. Other routes through the crystal weren't searched here. On a spline through that band, and with no further relaxation, 13 images (half of them by symmetry) gave self-consistent Hamiltonians on 4×4×4 k-points, which the program projected on s, p and d orbitals on 2×2×2. The highest energy is that of a parabola through the top three. The wind is from our own script, and not from that program. It sets each Hamiltonian into the infinite crystal, solves for the scattered waves at the Fermi level (broadened by 0.06 eV) to all orders, fills them as a current would with one relaxation time for all, in both spins, and sums their work on the atom and its yielding neighbours. Between images it interpolates the Hamiltonians by a cubic, and takes more points of that wherever the force peaks. PBEsol and RPBE take the same path, scaled to each one's own volume of the crystal, and start from the same spin state. This is a jump in the bulk, whereas atoms in a thin line mostly move along its boundaries and faces.", "our tests": "From cells of 64 sites to ones of 108 or 125, r²SCAN's K changed by 1 to 11% for the own atoms of Al, Cu and Mo, by 9 µΩ·cm (over half of a value near zero) for Rh's, and by 40% for Ni in NiAl. From about 100 sites to twice as many, it changed by 7% for that jump and by 4% for one of Al in CuAl2. Twice as many images changed it by 2% or less for Mn in Cu and Nb in Al3Nb, by 3 and 12 µΩ·cm (17% and nearly all, of values near zero) for Ir in IrAl and Rh in RhSi, and by 6 to 48% for Co in Cu, Rh, Ir, W and Co2Si, whose electronic state seems to switch on the way. A band of 11 images changed it by at most 5% in five crooked jumps, and twice the broadening raised Mo's by 11%. On unrelaxed jumps in PBEsol, a rough second route through the program's own linear response gave the force at the top within about 15% in Cu and Al and 35% in Mo. The single relaxation time is untested, and matters most where electrons and holes nearly cancel.", "lab check": "This method missed its lab check. Against 14 firmly measured effective charges times resistivities, nearly all in noble or simple metals, the main method had the wrong sign in 1 (sodium, whose cold cell distorted), and erred by a factor of 1.7 on average, with a wrong sign counted as tenfold. Against 14 less certain ones it had the wrong sign in 4, and the factor was 3.3. In transition metals its sign was wrong in 3 of 4. Most measurements include the direct force, and laboratories differ severalfold. We found none for Ru, Mo, Rh, Ir, W or a compound.", "host": {"formula": "Ni3Si", "structure": "L12", "space group": "Pm-3m (221)", "a, b and c in r²SCAN, Å": [3.465, 3.465, 3.465]}, "jump": {"sites": "from the Si site to another", "length, Å": 3.46, "in units of a, b and c": [1.0, 0.0, 0.0], "its path, in r²SCAN": "With its copies this jump leads through the whole crystal."}, "result": {"about": "K is the current's work over the whole jump, divided by the jump's length, the charge e and the current density. It's negative where the atom is pushed along the electrons' flow, towards the anode, and K over the metal's resistivity is the wind's part of this jump's effective charge Z*. The field's direct force isn't in it. An element's measured Z* combines all the jumps that carry it through the crystal, and a solute's also has the flow of vacancies around it.", "the wind's coefficient K, in µΩ·cm, for a current along the jump": {"PBEsol": 54, "RPBE": 54}, "K with the Fermi level 0.05 eV lower and higher, in r²SCAN": [21, 0], "direction": "The direction is uncertain, as a value lies within 20 µΩ·cm of zero or changes sign with the Fermi level. K's real sign may be the opposite, since this method often had the wrong sign against the few, uncertain measurements in transition metals. This record's doubts may reach the sign too.", "the size of its mean force at 10 MA/cm², in r²SCAN, eV/µm": 0.011, "the highest energy over the start, with no current, eV": {"r²SCAN": 2.98, "PBEsol": 3.06, "RPBE": 2.53}, "rates": {"about": "The common logarithm of (kT/h) exp(−E/kT), per second, for this jump once the vacancy is there, with the highest energy as E. The prefactor is assumed, so it may be a power of ten or two off. In our tests, larger cells changed such barriers by up to 7%, or by up to about 2.5 powers of ten at 105 °C.", "105 °C": {"r²SCAN": -26.8, "PBEsol": -27.9, "RPBE": -20.8}, "400 °C": {"r²SCAN": -9.2, "PBEsol": -9.8, "RPBE": -5.8}}}, "along the path, in r²SCAN": {"the atom's progress along the jump at each image, Å": [0.06, 0.27, 0.51, 0.77, 1.07, 1.4, 1.73, 2.07, 2.39, 2.69, 2.96, 3.19, 3.41], "energy at each image, eV": [0.0, 0.24, 0.82, 1.58, 2.31, 2.81, 2.98, 2.81, 2.31, 1.58, 0.82, 0.24, 0.0], "K in each stretch between images, µΩ·cm": [-34, -17, 8, -6, -31, -31, -6, 8, -17, -34], "its nearest atoms in r²SCAN, Å": {"at the start": ["4 Ni at 2.41", "4 Ni at 2.46", "4 Ni at 2.48"], "at the top": ["1 Ni at 2.06", "2 Ni at 2.09", "1 Ni at 2.15"]}, "the whole defect's resistivity, µΩ·cm per at.%": {"by our script, with Ziman's formula, along the jump": {"at the start": 91.7, "at the middle image": 98.1}}}, "doubts": ["Some of these results are doubtful; see the notes after them."], "series": ["The electrons' wind on the host atoms in conductors for wiring"], "structures, in r²SCAN": {"crystal": {"primitive vectors, Å": [[3.4647, 0.0, 0.0], [0.0, 3.4647, 0.0], [0.0, 0.0, 3.4647]], "atoms, Å": ["Si 0 0 0", "Ni 0 1.7323 1.7323", "Ni 1.7323 1.7323 0", "Ni 1.7323 0 1.7323"], "supercell, in primitive vectors": [[2, 2, 2], [-2, 2, -2], [-2, -2, 2]]}, "the jump's two sites, Å": [[0.0, 0.0, 0.0], [3.4647, 0.0, 0.0]], "the atom and its nearest at the start, from its first site": ["Si 0.055 0 0", "Ni 1.736 1.73 0", "Ni 1.736 0 1.729", "Ni 1.736 0 -1.729", "Ni 1.737 -1.729 0", "Ni 0 -1.737 -1.737", "Ni 0 1.737 1.737", "Ni 0 1.737 -1.737", "Ni 0 -1.737 1.737", "Ni -1.724 1.73 0", "Ni -1.724 0 1.73", "Ni -1.723 0 -1.729", "Ni -1.723 -1.729 0", "Si 0.015 0 3.451", "Si 0.015 0 -3.451", "Si 0.015 3.451 0", "Si 0.015 -3.451 0", "Si -3.464 0 0"], "the atom and its nearest at the top, from its first site": ["Si 1.733 0.312 0.002", "Ni 1.732 2.375 -0.001", "Ni 1.732 -0.083 2.057", "Ni 1.732 -0.082 -2.054", "Ni 1.733 -1.838 0", "Ni 3.413 1.715 1.689", "Ni 0.052 1.714 1.689", "Ni 3.413 1.715 -1.689", "Ni 0.051 1.716 -1.69", "Ni 3.464 -1.756 1.755", "Ni 0.001 -1.756 1.755", "Ni 0.001 -1.756 -1.755", "Ni 3.464 -1.756 -1.755", "Si 3.617 3.521 0", "Si -0.153 3.521 0", "Ni 5.199 1.726 0", "Ni -1.735 1.726 0", "Ni 1.732 3.554 1.938", "Ni 1.733 3.554 -1.939", "Ni 1.732 1.776 3.519", "Ni 1.732 1.775 -3.519"]}, "notes_on_the_results": {"doubts": ["This crystal has few carriers, and our tests were in good metals, so K may be far off.", "The search found moments, which the wind's runs have, but the path was relaxed without them."]}, "run_times": ["r²SCAN relaxation of the perfect crystal (4 atoms): 9 s on 8 vCPUs (AMD EPYC).", "r²SCAN relaxations and nudged elastic band in the DFT code (127 atoms): 11,608 s on 16 vCPUs (Intel Xeon 6975P-C).", "r²SCAN single points along a jump, with their models in local orbitals, in the DFT code (127 atoms): 10,008 s on 32 vCPUs (AMD EPYC 9755).", "PBEsol stresses of the perfect crystal, for its volume, in the DFT code (4 atoms): 13 s on 8 vCPUs (AMD EPYC).", "PBEsol single points along a jump, with their models in local orbitals, in the DFT code (127 atoms): 2,134 s on 32 vCPUs (AMD EPYC).", "RPBE stresses of the perfect crystal, for its volume, in the DFT code (4 atoms): 14 s on 8 vCPUs (AMD EPYC).", "RPBE single points along a jump, with their models in local orbitals, in the DFT code (127 atoms): 3,612 s on 32 vCPUs (Intel Xeon).", "r²SCAN residual resistivity in the DFT code (127 atoms): 649 s on 16 vCPUs (AMD EPYC)."]}